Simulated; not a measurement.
{"formula": "Nb3Ir", "space_group": "Pm-3n", "property": "relaxed structure and ground state", "method": {"name": "vdW-DF3-opt2", "program": "VASP 6.6.1", "in_general": "The crystal is relaxed with density functional theory in VASP, a plane-wave PAW code, using vdW-DF3-opt2, a nonlocal van der Waals functional, with spin. DFT starts from a learned potential's guess (PET-MAD or PET-OMat) where that lies near the starting structure, and from the starting structure too where the guess goes far. A few collinear magnetic orders are tried wherever a moment survives, and the relaxation keeps the starting symmetry unless such an order lowers it. All this is at 0 K, for perfectly ordered crystals, without zero-point energy, spin–orbit coupling or a Hubbard U. VASP gives the energies, forces and stresses, and our own optimiser moves the atoms and the cell, with the stress corrected for the finite cutoff."}, "structure": {"cell": {"a": 5.136}, "sites": [["Nb", "6c", 0.25, 0, 0.5], ["Ir", "2a", 0, 0, 0]], "relaxed_in": "vdW-DF3-opt2", "starting_structure": "a measured one from the Crystallography Open Database", "before_relaxation": {"space_group": "Pm-3n", "cell": {"a": 5.131}, "sites": [["Nb", "6c", 0.25, 0, 0.5], ["Ir", "2a", 0, 0, 0]]}}, "values": {"volume_Å3_per_atom": 16.93, "density_g_per_cm3": 11.55, "formation_energy_eV_per_atom": -0.424, "band_gap_eV": 0.0, "magnetic_order": "none"}, "measured": ["Measured at an unlisted temperature: a = 5.131 Å (Geller et al., Journal of the American Chemical Society 77, 1502, 1955; COD 4124664). The relaxed volume is 0.3% larger."], "notes_on_the_results": {"notes": ["Relaxed Nb₃Ir: space group Pm-3n, 8 atoms in the primitive cell, 16.93 Å³ per atom, 11.55 g/cm³", "Neighbours: Nb has 10 Nb (2 at 2.57 and 8 at 3.14 Å) and 4 Ir at 2.87 Å. Ir has 12 Nb at 2.87 Å [icosahedron].", "Formation energy: −0.424 eV per atom, from bcc Nb (space group Im-3m) and fcc Ir (space group Fm-3m).", "Magnetism: no moments. No lower state came from starting with parallel or opposed spins.", "Band gap (vdW-DF3-opt2): none, so it is a metal. The density of states at the Fermi level, averaged over about 0.1 eV, is 0.71 per eV per atom."]}, "run_times": {"this_calculation": ["VASP, vdW-DF3-opt2 single point, 8 runs (8 atoms): from 36 s (32 k-points, spin-polarised, light settings) to 1.8 min (256 k-points, spin-polarised, light settings) on 16 vCPUs, summing to 9.9 min.", "VASP, vdW-DF3-opt2 single point (16 atoms, 128 k-points, spin-polarised, light settings): 3.0 min on 32 vCPUs (AMD EPYC).", "The learned potential PET-OMat, finite-difference Hessian to precondition DFT's relaxation (8 atoms): 7 s on 4 vCPUs (Intel Xeon).", "VASP, vdW-DF3-opt2 relaxation (8 atoms, 128 k-points, 3 steps): 74 s on 16 vCPUs (AMD EPYC).", "VASP, vdW-DF3-opt2 single point with band energies (8 atoms, 500 k-points, bands at 44 k-points): 67 s on 16 vCPUs (Intel Xeon).", "Together these used 4.9 vCPU-hours."]}}